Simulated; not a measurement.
{"formula": "Tl3Ce3HfS8", "space_group": "R-3m", "property": "band gap", "method": {"name": "HSE06, without phonons or spin–orbit coupling", "program": "dft", "known_error": "We have no test on such magnets, and in our tests on 44 magnetic insulators of 3d metals HSE06 missed the measured gap by 0.7 eV on average."}, "notes": ["Whether the gap is direct is judged in the zone of the magnetic cell, which is twice as large as the crystal's primitive cell and folds its bands.", "Spin–orbit coupling, which is left out, splits a partly filled f shell, and may change this gap markedly.", "The remaining notes are on the crystal's structure and ground state.", "r²SCAN leaves the 4f electron of trivalent Ce at the Fermi level, which can make an insulator a metal. A partly filled 4f shell has several states in r²SCAN, and a calculation can end in one that is up to 0.1 eV per atom above the lowest.", "r²SCAN+rVV10 can choose the wrong magnetic order, or give one to a crystal that really has none."], "caution": "The crystal's structure or ground state is in some doubt; see the notes after the results.", "structure": {"cell": {"a": 8.161, "c": 22.329}, "sites": [["Tl", "9d", 0.5, 0, 0.5], ["Ce", "9e", 0.5, 0, 0], ["Hf", "3a", 0, 0, 0], ["S", "6c", 0, 0, 0.264], ["S", "18h", 0.1515, 0.8485, 0.0647]], "relaxed_in": "r²SCAN+rVV10", "starting_structure": "a calculated one from the Alexandria database"}, "values": {"band_gap_eV": 1.97, "gap_type": "direct", "least_direct_gap_eV": 1.97, "band_gap_with_spin_orbit_eV": null}, "ground_state": {"method": "r²SCAN+rVV10", "program": "dft", "energy_above_hull_meV_per_atom": 46, "band_gap_eV": 0.53, "band_gap_with_spin_orbit_eV": 0.49, "magnetic_order": "antiferromagnetic", "kind_of_order_is_decided_in_this_method": false}, "notes_on_the_results": {"notes": ["HSE06 with spin–orbit coupling isn't set up here for magnets. The change that the coupling makes in r²SCAN+rVV10 would leave a gap of 1.93 eV, but what it does to this partly filled shell there needn't hold in HSE06.", "The remaining notes are on the crystal's structure and ground state.", "The magnetic order is undecided, since the lowest states are too close to rank with confidence.", "The magnetic order is in doubt, since the runs that ranked the orders may have filled the orbitals differently.", "The ground state's band edges weren't searched for again with spin–orbit coupling, so its gap with that may be too wide."]}, "run_times": {"this_property": ["HSE06 single point with band energies, with its SCF unconverged (30 atoms, 8 k-points, bands at 5 k-points, spin-polarised): 3.9 min on 32 vCPUs (Intel Xeon).", "HSE06 single point with band energies (30 atoms, 8 k-points, bands at 5 k-points, spin-polarised): 39 min on 32 vCPUs (Intel Xeon).", "Together these used 23 vCPU-hours."]}}